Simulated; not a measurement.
{"formula": "CuPdP2O7", "space_group": "C2/c", "property": "vacancy", "of": {"defect": "P vacancy", "charge": 0}, "method": {"name": "r²SCAN supercell, relaxed in a fixed cell", "program": "dft", "known_error": "In 25 pure metals the vacancy's energy was 0.3 eV from the measured one on average and up to 1.1 eV off, and five vacancies other than O's in compounds with a gap were 0.2 to 1.1 eV too low; no alloy or metallic compound was checked, and of magnetic compounds only two oxides, whose O vacancies were 0.3 and 0.9 eV too high."}, "notes": ["It is in a ferromagnetic supercell of 132 atoms that repeats every 12.3 Å.", "In the compound the chemical potential of P is at most its element's, and wherever it is lower, the vacancy costs less by as much.", "Only the neutral defect was calculated, though in a crystal with a gap a charged one may cost less.", "The remaining notes are on the crystal's structure and ground state.", "r²SCAN can choose the wrong magnetic order, or give one to a crystal that really has none."], "caution": "The crystal's structure or ground state is in some doubt; see the notes after the results.", "values": {"formation_energy_with_its_atom_put_in_its_element_eV": 10.88, "the_same_with_no_atom_moved_eV": 14.17, "element_as": "black P (space group Cmce; measured enthalpies usually start from red P or else from white P, which lies higher)", "change_of_net_moment_muB": -1.0}, "structure": {"cell": {"a": 12.946, "b": 5.159, "c": 8.129, "beta": 99.37}, "sites": [["Cu", "4c", 0.25, 0.25, 0], ["Pd", "4a", 0, 0, 0], ["P", "8f", 0.1116, 0.3724, 0.2659], ["O", "4e", 0, 0.5142, 0.25], ["O", "8f", 0.1128, 0.265, 0.0869], ["O", "8f", 0.1155, 0.161, 0.3966], ["O", "8f", 0.1943, 0.4232, 0.8005]], "relaxed_in": "r²SCAN", "starting_structure": "a guess, made by putting other elements into another crystal's structure, and relaxing or resizing it with learned potentials"}, "ground_state": {"method": "r²SCAN", "program": "dft", "energy_above_hull_meV_per_atom": 0, "magnetic_order": "ferromagnetic", "kind_of_order_is_decided_in_this_method": false}, "notes_on_the_results": {"notes": ["Relaxing moves the nearest atoms: 4 O by between 0.27 Å inwards and 0.62 Å outwards. That counts only the distance from the site, and the whole move is up to 2.00 Å. The distances that shorten by 0.4 Å or more, to under 3.6 Å, are 1 O–O from 2.55 to 1.29 Å, 1 O–Pd from 3.23 to 2.30 Å, 1 Cu–O from 2.79 to 2.25 Å, 1 Cu–O from 3.15 to 2.65 Å, 1 O–Pd from 4.37 to 2.83 Å, 1 P–Pd from 4.03 to 3.40 Å and 14 more, which may include new bonds. One further Cu atom moves by 0.7 Å.", "The crystal's gap in r²SCAN is 1.02 eV, and the vacancy leaves 2.0 empty states in it, about 0.6 eV above the valence band.", "A learned potential (PET-OMat) gave DFT its first guess. It also pushed the atoms around this vacancy to look for other minima, and the lowest that it reached in that way led DFT to the same energy as another starting structure. Ten further starting structures for DFT had a new bond or two between the vacancy's anions, or one anion moved into the empty site. Those gave no clearly lower form. Also relaxed: the same site from a starting structure with an anion in the empty site, 0.49 eV higher (its largest move is O's 2.41 Å and its shortest new contact is O–O at 1.33 Å); the same site from a starting structure with bonded anions, 0.54 eV higher (its largest move is O's 1.27 Å and its shortest new contact is O–O at 1.29 Å); the same site from a starting structure with bonded anions, 0.80 eV higher (its largest move is O's 1.14 Å, its shortest new contact is O–O at 1.26 Å and its highest filled level lies about 0.3 eV above the valence band); the same site from a starting structure with bonded anions, 1.12 eV higher; the same site from a starting structure with bonded anions, 1.50 eV higher; the same site from a starting structure with bonded anions, 1.71 eV higher; the same site from the undistorted crystal, 1.86 eV higher; the same site from a starting structure with bonded anions, 2.13 eV higher; the same site from a starting structure with an anion in the empty site, 2.14 eV higher.", "The remaining notes are on the crystal's structure and ground state.", "The magnetic order is undecided, since the lowest states are too close to rank with confidence.", "The gap depends on the order: in r²SCAN and on the same k-points, another state, with opposed spins and no net moment, has a gap that is 0.17 eV wider.", "Without a U, the gap in r²SCAN of a compound with moments on an open d shell can be several times too narrow."]}, "run_times": {"this_property": ["The learned potential PET-OMat, relaxations of a supercell with a vacancy (131 atoms, 1 defect position): 7.0 min on 16 vCPUs (AMD EPYC).", "r²SCAN relaxation in a fixed cell, 14 runs (4 k-points, spin-polarised): from 2.6 min (132 atoms, 6 steps) to 9.5 min (131 atoms, 19 steps) on 16 vCPUs, summing to 75 min.", "r²SCAN single point, 8 runs (spin-polarised): from 19 s (22 atoms, 72 k-points) to 3.2 min (131 atoms, 12 k-points) on 16 vCPUs (Intel Xeon), summing to 16 min.", "r²SCAN single point (22 atoms, 24 k-points, spin-polarised): 17 s on 4 vCPUs (Intel Xeon).", "Together these used 26 vCPU-hours.", "Its runs, timed or not, include those on the perfect crystal, but not any shared ones behind its element's energy."]}}